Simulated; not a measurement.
{"formula": "Ta2Ru3Pt3", "space_group": "Pmmm", "property": "plasma frequency and Fermi velocity", "method": {"name": "r²SCAN", "program": "The DFT code and BoltzTraP2 26.3.1", "known_error": "In our tests on 28 metals, its plasma frequencies missed the measured ones by 13% in the median and were mostly too high, most of all in the magnets Fe and FeSn, at 1.7 and 2.6 times the measured."}, "notes": ["BoltzTraP2 interpolated the bands from 300 irreducible k-points. The sums over the Fermi surface are at 300 K, without spin–orbit coupling. The plasma frequency is Drude's, unscreened. All electrons are taken to have one mean free path λ, which isn't calculated. Correlations that make electrons heavier are left out."], "structure": {"cell": {"a": 3.9, "b": 3.985, "c": 7.673}, "sites": [["Ta", "2q", 0, 0, 0.243], ["Ru", "1b", 0.5, 0, 0], ["Ru", "1d", 0.5, 0, 0.5], ["Ru", "1e", 0, 0.5, 0], ["Pt", "1g", 0, 0.5, 0.5], ["Pt", "2t", 0.5, 0.5, 0.2491]], "relaxed_in": "r²SCAN", "starting_structure": "a calculated one from the Alexandria database"}, "values": {"plasma_frequency_eV": 4.8, "rms_fermi_velocity_1e5_m_per_s": 5.72, "resistivity_times_mean_free_path_1e-16_ohm_m2": 12.9, "lowest_plasma_frequency_eV": 3.65, "highest_plasma_frequency_eV": 5.51, "resistivity_times_mean_free_path_along_best_axis_1e-16_ohm_m2": 10.2, "resistivity_times_mean_free_path_along_worst_axis_1e-16_ohm_m2": 21.6}, "ground_state": {"method": "r²SCAN", "program": "dft", "energy_above_hull_meV_per_atom": 0, "magnetic_order": "none"}, "notes_on_the_results": {"notes": ["The plasma frequency is 5.51 eV along b, 5.03 along a and 3.65 along c, with a root mean square of 4.80. On their own k-mesh, these sums have 0.40 states per eV and atom at the Fermi level.", "The resistivity times λ is 10.2 × 10⁻¹⁶ Ω m² along b, 11.4 along a and 21.6 along c, with a harmonic mean of 12.9."]}, "run_times": {"this_property": ["r²SCAN single point with band energies (8 atoms, 392 k-points, bands at 117 k-points): 15 s on 4 vCPUs (AMD EPYC).", "r²SCAN single point with band energies, 2 runs (8 atoms, 392 k-points): 11 s (bands at 300 k-points) and 12 s (bands at 320 k-points) on 16 vCPUs (AMD EPYC).", "BoltzTraP2, band interpolation and Boltzmann transport, 2 runs (8 atoms, 7 bands): 5 s (117 irreducible k-points) and 6 s (300 irreducible k-points) on 4 vCPUs (Intel Xeon).", "Together these used 7.9 vCPU-minutes."]}}